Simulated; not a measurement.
{"formula": "LaCoGe3", "space_group": "I4mm", "property": "surface energy and work function", "of": {"face": "(1 0 1)", "terminations": ["La, with Ge at 0.96 Å beneath it as cut", "Ge, with Ge at 0.70 Å and Co at 1.62 Å beneath it as cut"]}, "method": {"name": "r²SCAN on a slab", "program": "dft", "known_error": "In our r²SCAN tests, work functions were 0.2 eV too low on average and up to 0.7 (37 faces of 16 crystals), and five elements' mean surface energies within 21% of measurement; compounds' are untested."}, "notes": ["The slab has no spin, so any moment that Co would take up at the face is left out.", "The surface stress is rough: in our test on one face of a metal, it went from 0.8 to 1.9 N/m with the mesh and the thickness.", "The cut breaks 25.7 La–Ge (3.14 to 3.35 Å), 8.6 La–Co (3.48 Å), 4.3 Co–Ge (2.35 Å) and 4.3 Ge–Ge (2.77 Å) bonds per nm², for the two new faces together.", "The slab's two sides differ, so its energy and stress are their means, and any pair of numbers is in the order of the terminations.", "The slab is bare and stoichiometric. A learned potential (PET-OMat) chose its cut and starting positions, from which r²SCAN relaxed it, with its middle held. A reconstruction may have been missed, and no other thickness was tried."], "structure": {"cell": {"a": 4.342, "c": 9.855}, "sites": [["La", "2a", 0, 0, 0], ["Co", "2a", 0, 0, 0.3341], ["Ge", "2a", 0, 0, 0.5667], ["Ge", "4b", 0, 0.5, 0.2415]], "relaxed_in": "r²SCAN", "starting_structure": "a measured one from the Crystallography Open Database", "slab": {"atoms": 20, "thickness_A": 15.9, "surface_cell": {"a": 4.34, "b": 5.81, "gamma": 112.0}}}, "values": {"mean_surface_energy_J_per_m2": 1.25, "work_function_eV": [2.14, 4.74], "mean_tensile_surface_stress_averaged_over_directions_N_per_m": 1.6, "outer_atoms_move_out_from_slab_middle_A": [{"La": -0.23}, {"Ge": -0.07}]}, "ground_state": {"method": "r²SCAN", "program": "dft", "energy_above_hull_meV_per_atom": 0, "magnetic_order": "none"}, "notes_on_the_results": {"notes": ["Another cut of this face gives 1.21 J/m², as the mean of its two sides."]}, "run_times": {"this_property": ["The learned potential PET-OMat, first guess at the structure, which DFT may not use (5 atoms): 10 s on 4 vCPUs (AMD EPYC).", "The learned potential PET-OMat, screening and relaxations of candidate slabs, 3 runs (at most 112 atoms): from 31 s (1 face) to 2.6 min (12 faces) on 16 vCPUs (AMD EPYC), summing to 3.8 min.", "r²SCAN relaxation in a fixed cell, 5 runs (cell with vacuum): from 15 s (15 atoms, 81 k-points, 5 steps) to 1.8 min (20 atoms, 81 k-points, 6 steps) on 16 vCPUs (AMD EPYC), summing to 5.3 min.", "r²SCAN single point, 4 runs: from 68 s (30 atoms, 78 k-points, cell with vacuum) to 2.7 min (40 atoms, 70 k-points, cell with vacuum) on 16 vCPUs (AMD EPYC), summing to 7.0 min.", "r²SCAN single point, 5 runs: from 55 s (15 atoms, 169 k-points, cell with vacuum) to 1.8 min (5 atoms, 2,873 k-points) on 4 vCPUs (AMD EPYC), summing to 6.4 min.", "Together these used 4.7 vCPU-hours.", "These runs were for 5 cuts of its faces together."]}}